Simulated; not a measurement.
{"formula": "C4H2Cl2N4O3", "space_group": "P2_1/c", "property": "refractive index and optical absorption", "method": {"name": "r²SCAN+rVV10 by independent particles, moved to HSE06's gap, without excitons, local fields, phonons or spin–orbit coupling", "program": "dft", "known_error": "In our tests on three crystals of molecules or rare-gas atoms the refractive index was 6 to 9% too high, partly because their relaxed cells are denser than the measured ones."}, "notes": ["Local fields, which are strong in a molecule or a molecular ion, would lower the index most along its bonds, and can halve the birefringence, though they hardly changed a carbonate's.", "The onsets rest on HSE06's gap, which is too narrow in such crystals, and leave out excitons, which lower a real edge and so take back much of that error, or reverse it. In our two tests, that gap lay 0.3 and 0.4 eV above the measured edge of absorption.", "The remaining notes are on the crystal's structure and ground state.", "In a crystal of molecules, the gap in r²SCAN+rVV10 was typically 35 to 45% narrower than by G₀W₀ in our tests."], "values": {"refractive_index_at_long_wavelengths": 1.8, "electronic_permittivity": 3.24, "refractive_index_at_589_nm": 1.85, "refractive_index_at_589_nm_by_polarisation": {"nearly perpendicular to the bc plane": 1.64, "along b": 1.87, "at 9° from c": 2.01}, "birefringence_at_long_wavelengths": 0.326, "birefringence_at_589_nm": 0.366, "abbe_number": 22, "onset_of_direct_absorption_at_1_per_μm_eV": 4.34, "onset_above_band_gap_eV": 0.01, "onset_of_direct_absorption_at_10_per_μm_eV": 4.36, "direct_absorption_at_589_nm_per_μm": 0, "efficiency_of_an_ideal_solar_cell_0.5_μm_thick_by_direct_absorption_percent": 0.0}, "structure": {"cell": {"a": 8.023, "b": 11.23, "c": 10.717, "beta": 128.44}, "sites": [["C", "4e", 0.0536, 0.223, 0.0447], ["C", "4e", 0.076, 0.6733, 0.9895], ["C", "4e", 0.2419, 0.6252, 0.1431], ["C", "4e", 0.3288, 0.6667, 0.3025], ["H", "4e", 0.1385, 0.0756, 0.857], ["H", "4e", 0.3944, 0.5733, 0.5911], ["O", "4e", 0.1693, 0.0906, 0.9597], ["O", "4e", 0.199, 0.5148, 0.9634], ["O", "4e", 0.408, 0.6392, 0.5393], ["N", "4e", 0.0468, 0.1858, 0.929], ["N", "4e", 0.0519, 0.604, 0.8813], ["N", "4e", 0.3201, 0.5958, 0.3909], ["N", "4e", 0.3148, 0.5292, 0.1241], ["Cl", "4e", 0.2026, 0.1619, 0.2318], ["Cl", "4e", 0.4438, 0.6943, 0.8574]], "relaxed_in": "r²SCAN+rVV10", "starting_structure": "a measured one from the Crystallography Open Database"}, "ground_state": {"method": "r²SCAN+rVV10", "program": "dft", "energy_above_hull_meV_per_atom": 591, "magnetic_order": "none"}, "notes_on_the_results": {"notes": ["Every transition is moved up by 1.03 eV, which makes the least direct gap 4.34 eV, as in HSE06. That is also its band gap, to within 0.02 eV.", "The transition across r²SCAN+rVV10's least direct gap, at Γ, is weak: its Kane energy 2|p|²/m is 0.45 eV, as a mean over polarisations. The first transition at that point whose mean Kane energy is 1 eV or more lies 1.15 eV higher. But absorption is strong just above that gap, so the transition across the least direct gap doesn't describe the edge.", "Some polarisation reaches 1 per μm at 4.34 eV, and at 4.76 eV all of them do, a spread of 0.42 eV. The first polarisation lies at 8° from c and the last at 51° from a, 86° apart.", "Up to 11 eV, the mean ε₂, smoothed by 0.1 eV, has 6 peaks, of which the lowest in energy and the most prominent are 3.1 at 4.7 eV, 2.6 at 5.5 eV, 3.3 at 6.2 eV and 2.6 at 7.3 eV."]}, "run_times": {"this_property": ["HSE06 single point with band energies (60 atoms, 8 k-points, bands at 6 k-points): 1.8 min on 32 vCPUs (Intel Xeon).", "r²SCAN+rVV10 single point with independent-particle optics (60 atoms, 24 k-points, 307 bands, k·p interpolation between the k-points): 65 s on 16 vCPUs (Intel Xeon).", "r²SCAN+rVV10 single point with independent-particle optics (60 atoms, 24 k-points, 1 k-point for the optics, 90 empty bands): 42 s on 16 vCPUs (Intel Xeon).", "Together these used 85 vCPU-minutes."]}}